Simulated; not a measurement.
{"formula": "RbNa2MnH6", "space_group": "P2_1/c", "property": "effective masses", "method": {"name": "r²SCAN without spin–orbit coupling or phonons, as the bare bands' conductivity masses, averaged over each edge's carriers at 300 K", "program": "The DFT code and BoltzTraP2 26.3.1", "known_error": "We have no test on magnets or on bands as narrow as its holes', whose masses depend strongly on the functional, and whose real carriers often hop as small polarons."}, "notes": ["A carrier's mass is the harmonic mean over directions.", "The distance to the next band is the least at one k-point, among the states within 0.1 eV of the edge.", "The masses are averaged over magnetic domains.", "The moments are held in their order, which a real crystal may have lost at 300 K. Another order, even of nearly the same energy, can halve or double a heavy mass.", "The remaining notes are on the crystal's structure and ground state.", "r²SCAN can choose the wrong magnetic order, or give one to a crystal that really has none."], "caution": "Some of these results are doubtful; see the notes after them.", "structure": {"cell": {"a": 5.703, "b": 5.624, "c": 9.74, "beta": 124.95}, "sites": [["Rb", "2a", 0, 0, 0], ["Na", "4e", 0.2782, 0.0711, 0.7692], ["Mn", "2d", 0.5, 0, 0.5], ["H", "4e", 0.1657, 0.0539, 0.3393], ["H", "4e", 0.3938, 0.6087, 0.1134], ["H", "4e", 0.4996, 0.7736, 0.9397]], "relaxed_in": "r²SCAN", "starting_structure": "a calculated one from the Alexandria database"}, "values": {"electron_mass_mₑ": 1.8, "electron_masses_by_direction_mₑ": {"at 8° from the normal to the bc plane": 1.4, "along b": 1.8, "at 8° from c": 2.5}, "electron_density_of_states_mass_mₑ": 1.8, "effective_density_of_conduction_states_at_300_K_per_cm3": 5.8e+19, "distance_to_the_next_conduction_band_of_its_spin_eV": 0.01, "hole_mass_mₑ": 17, "hole_masses_by_direction_mₑ": {"at 8° from [10−1]": 14, "along b": 17, "at 27° from [101]": 25}, "hole_density_of_states_mass_mₑ": 11, "effective_density_of_valence_states_at_300_K_per_cm3": 9.2e+20, "distance_to_the_next_valence_band_of_its_spin_eV": 0.0}, "ground_state": {"method": "r²SCAN", "program": "dft", "energy_above_hull_meV_per_atom": 49, "magnetic_order": "antiferromagnetic"}, "notes_on_the_results": {"notes": ["The gap of these bands, 0.81 eV, is well under HSE06's, 2.61, but HSE06 can overstate the gaps of such compounds, so either may be the nearer.", "The magnetic cell is twice as large as the crystal's primitive cell. That folds the bands, so the next band can be the same one, brought from another wavevector.", "The remaining notes are on the crystal's structure and ground state.", "Without a U, the gap in r²SCAN of a compound with moments on an open d shell can be several times too narrow."]}, "run_times": {"this_property": ["r²SCAN single point with band energies, 5 runs (40 atoms, 96 k-points, spin-polarised): from 25 s (bands at 56 k-points) to 2.9 min (bands at 320 k-points) on 16 vCPUs, summing to 5.5 min.", "BoltzTraP2, band interpolation and Boltzmann transport (40 atoms, 12 bands, 496 irreducible k-points): 7 s on 4 vCPUs (AMD EPYC).", "Together these used 88 vCPU-minutes."]}}